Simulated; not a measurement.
{"material": "amorphous Mg₄₅Ca₃₆Zr₁₉", "nominal_atomic_percent": {"Ca": 36.0, "Mg": 45.0, "Zr": 19.0}, "how_its_cells_were_made": "The learned potential PET-MAD-S 1.6 cooled 6 melts of about 100 atoms (starting temperature 1900 to 2000 K) at 20 to 22 K/ps, with its pressure corrected to DFT's, to 45% of their starting temperature, and then to 300 K in a few ps. VASP, in r²SCAN at one k-point, without spin, then relaxed each glass's atoms and volume at 0 K. So fast a quench leaves more disorder than a real glass has, and the composition may really crystallise or unmix.", "caution": "Some of these results are doubtful; see the notes after them.", "cells": 6, "density": {"method": "The volume that VASP's r²SCAN gave after the learned potential's quench.", "known_error": "Against 31 measured amorphous metals it was 3% high on average, and its root-mean-square error in a change was 9%.", "g_per_cm3": 2.38}, "resistivity": {"method": "Calculated by the Kubo–Greenwood formula, in r²SCAN without spin, by our plane-wave PAW DFT code, at 500 eV on a shifted 3×3×3 mesh. The formula's delta function is broadened to a half-width of 0.1 eV at 1/e of its height. The cells' conductivities are averaged over the axes and then over the cells. The structure is VASP's relaxed one, with no thermal motion, so the temperature enters only by the Fermi function. Spin–orbit coupling, localisation beyond the cell, and a real sample's impurities, voids and surfaces are left out.", "known_error": "It narrowly missed our bar on 93 measured amorphous metals with under 40% of Mn, Fe and Co. It was about 10% low on average, and the root-mean-square error of the logarithm was 26% (32% among films), against 53% for one constant. By a split made afterwards, the 71 that are based on transition metals give 21% against 28%, with 83% of clearly different pairs in the right order, where our bar is 85%. All ten that measure over 300 µΩ cm came out at 0.4 to 0.7 of that. Only one of the 93 held nitrogen, and none was a boride or phosphide of an early transition metal.", "numerical_tests": "In tests on other cells, a 4×4×4 mesh moved seven resistivities by −2 to +7%. In PBEsol, 200 atoms moved three glasses' by about 1%, and raised a better conductor's by 19%. Our own sum on VASP's matrix elements agreed within 3% in three cells, in r²SCAN and PBEsol.", "cautions": ["Some of these results are doubtful; see the notes after them."], "at_300_k_microohm_cm": 127.0, "its_standard_error_over_the_cells": 3.0, "by_cell_microohm_cm": {"1": 128.0, "2": 127.0, "3": 130.0, "4": 114.0, "5": 138.0, "6": 126.0}, "at_other_broadenings_microohm_cm": {"0.05 eV": 126.0, "0.2 eV": 127.0, "0.4 eV": 135.0}, "notes_on_the_results": {"cautions": ["In cells 1 and 3, the program found no broadening at which the conductivity is level at 300 K.", "Among the checked alloys that were calculated at 100 to 200 µΩ cm, one constant did as well as this method (22%), so a small difference from another such alloy may not be real."]}}, "thermal_conductivity": {"method": "The electrons' part is from the same Kubo–Greenwood sums, in r²SCAN without spin, by our plane-wave PAW DFT code. The vibrations' part is by the harmonic theory of Allen and Feldman, in r²SCAN without spin, by our plane-wave PAW DFT code. That relaxed the atoms of cells 1 and 2 again, and found the force constants by perturbation theory, at 500 eV and Γ with the levels smeared by 0.2 eV. They were interpolated to 4×4×4 wavevectors, and the theory's delta function was given a standard deviation of 0.47 meV. The structure is frozen at every temperature. Anharmonicity and the long free paths of sound waves are left out.", "known_error": "It failed our check on 17 totals from laboratories, with a root-mean-square error of the logarithm of 44%, against 42% for a guess from one resistivity for all. Without one paper's three Fe–Sn films, whose values are indirect, those are 27 and 39%. By a split made afterwards, the seven non-magnetic ones, all bulk glasses of Zr or Pd, give 9 and 15%, but are too few to judge by. The electrons' part has the resistivity's error. In five non-magnetic glasses the vibrations' part was 0.4 to 0.8 of what the measured total leaves after the Wiedemann–Franz law. Only room temperature was compared.", "cautions": ["Some of these results are doubtful; see the notes after them."], "total_at_300_k_w_per_m_k": 6.22, "electrons_part_at_300_k_w_per_m_k": 5.79, "their_lorenz_number_v2_per_k2": 2.45e-08, "vibrations_part_at_300_k_w_per_m_k": 0.43, "total_by_temperature_w_per_m_k": {"100 K": 2.29, "150 K": 3.3, "200 K": 4.28, "250 K": 5.25, "300 K": 6.22, "400 K": 8.18, "500 K": 10.2, "600 K": 12.2}, "notes_on_the_results": {"cautions": ["In cells 1 and 2, some interpolated modes away from Γ are imaginary, and are left out."]}}, "thermopower": {"method": "The same Kubo–Greenwood sums, in r²SCAN without spin, by our plane-wave PAW DFT code.", "known_error": "It isn't converged in the mesh or the broadening, and halving or doubling that flipped its sign in about a third of 270 alloys. In three papers' nine glasses, eight of them based on Ca or Ga, its sign was right, and its root-mean-square error was 4 µV/K, against 6 for guessing zero. It didn't follow their changes with composition.", "at_300_k_microvolt_per_k": 2.9, "its_standard_error_over_the_cells": 2.0, "at_other_broadenings_microvolt_per_k": {"0.05 eV": 2.8, "0.2 eV": 2.4}}, "density_of_states": {"method": "Our sums over the same levels, in r²SCAN without spin, by our plane-wave PAW DFT code, each broadened by exp(−x²/s²) with s = 0.15 eV, and counting both spins.", "known_error": "It wasn't checked against measurements. A measured Sommerfeld coefficient is larger than the bare one, by the electrons' coupling to vibrations and spins.", "at_the_fermi_level_per_ev_and_atom": 0.83, "bare_sommerfeld_coefficient_mj_per_k2_and_mole_of_atoms": 2.0, "by_depth_below_the_fermi_level_per_ev_and_atom": {"0.5 eV": 0.84, "1 eV": 0.69, "1.5 eV": 0.6, "2 eV": 0.54, "2.5 eV": 0.42, "3 eV": 0.32, "3.5 eV": 0.26, "4 eV": 0.23, "4.5 eV": 0.18, "5 eV": 0.13, "5.5 eV": 0.1, "6 eV": 0.04, "6.5 eV": 0.0, "7 eV": 0.0, "7.5 eV": 0.0, "8 eV": 0.0}}, "thermodynamics": {"method": "Our harmonic sums over the modes of cells 1 and 2, in r²SCAN without spin, by our plane-wave PAW DFT code, at constant volume and with no part for electrons or spins.", "known_error": "They weren't checked against measurements. They leave out anharmonicity, expansion, the glass transition and the configurational entropy.", "heat_capacity_j_per_g_k": {"100 K": 0.409, "150 K": 0.492, "200 K": 0.529, "250 K": 0.547, "300 K": 0.558, "400 K": 0.569, "500 K": 0.574, "600 K": 0.577}, "vibrational_entropy_at_300_k_j_per_k_and_mole_of_atoms": 37.8, "zero_point_energy_mev_per_atom": 26.6}, "notes_on_the_results": {"caution": ["Some or all of this alloy's cells have partly unmixed, into domains about as wide as a cell. So the values can depend on the cell's size, and needn't be a uniform glass's."]}, "run_times": ["r²SCAN ground state and Kubo–Greenwood sums in our DFT code, 6 runs (100 atoms): 386 to 444 s each on 16 vCPUs (AMD EPYC).", "r²SCAN relaxation, perturbation theory and Allen–Feldman sums in our DFT code, 2 runs (100 atoms): 3,546 to 3,577 s each on 16 vCPUs (AMD EPYC)."]}